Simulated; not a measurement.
{"formula": "CeBiPuO2", "space_group": "I4mm", "property": "electric field gradients and quadrupole couplings", "method": {"name": "r²SCAN", "program": "dft", "known_error": "In our tests on 74 crystals, none a known magnet or with a U, 83 quadrupole couplings lay typically 10% from the measured ones, but small ones can be far off, and in four salts with nearly degenerate d orbitals Fe's Mössbauer splittings were mostly 1.6 to 3 times too large."}, "notes": ["The gradients are for atoms at rest. Vzz is the tensor's principal value of largest size. A coupling is the size of eQVzz/h, for the isotope's tabulated quadrupole moment Q (Stone, IAEA, INDC(NDS)-0833, 2021, and for Bi arXiv:2503.19488). The gradients are calculated with harder PAW data than usual, which can change the gradients at elements other than Bi by about a tenth.", "Spin–orbit coupling is left out, which can move the gradients at and beside Ce, Bi and Pu. In our tests it moved some heavy elements' by next to nothing, and Bi's in Bi₂Se₃ by over half.", "The remaining notes are on the crystal's structure and ground state.", "r²SCAN leaves the 4f electron of trivalent Ce at the Fermi level, which can make an insulator a metal. A partly filled 4f shell has several states in r²SCAN, and a calculation can end in one that is up to 0.1 eV per atom above the lowest.", "A partly filled 5f shell has several states in r²SCAN, and a calculation can end in one that is up to 0.1 eV per atom above the lowest, with another gap and another ranking of the magnetic orders. In our tests, r²SCAN's volumes for metals with moments on plutonium ran from 6% too small to 10% too large.", "The ground state's moments on plutonium are the spins alone, without the orbital moments that spin–orbit coupling brings. The real moments on plutonium, and their order, may be quite different, and in many such metals they vanish.", "DFT can miss strong correlation in the 5f bands of plutonium, so the real states at the Fermi level may be quite different.", "Without a U, r²SCAN can turn an insulating oxide or halide with moments into a metal.", "r²SCAN can give a metal moments that are too large, or that the real one lacks, and can choose the wrong order."], "caution": "Some of these results are doubtful; see the notes after them.", "values": {"sites": {"Ce": {"Vzz_1e21_V_per_m2": null}, "Bi": {"Vzz_1e21_V_per_m2": -48.8, "asymmetry": 0.05, "Vzz_axis": "at 50° to its shortest bond (to Pu)", "isotope": "209Bi", "quadrupole_coupling_size_MHz": 498, "highest_NQR_line_MHz": 83.0}, "Pu": {"Vzz_1e21_V_per_m2": null}, "O": {"Vzz_1e21_V_per_m2": -0.5, "asymmetry": 0.06, "isotope": "17O", "quadrupole_coupling_size_MHz": 0.312, "highest_NQR_line_MHz": 0.094}}}, "structure": {"cell": {"a": 3.986, "c": 13.412}, "sites": [["Ce", "2a", 0, 0, 0], ["Bi", "2a", 0, 0, 0.3366], ["Pu", "2a", 0, 0, 0.6797], ["O", "4b", 0, 0.5, 0.0898]], "relaxed_in": "r²SCAN", "starting_structure": "a calculated one from the Alexandria database"}, "ground_state": {"method": "r²SCAN", "program": "dft", "energy_above_hull_meV_per_atom": 0, "magnetic_order": "ferromagnetic", "kind_of_order_is_decided_in_this_method": false}, "notes_on_the_results": {"notes": ["In 10²¹ V/m², Vzz comes out as −0.5 (asymmetry 0.66) at Ce and −3.39 (asymmetry 0.84) at Pu. That isn't given as a value, since the f shell may be partly filled, and this calculation can't be relied on for which of its orbitals are filled.", "By Löwdin's projections, Bi's p orbital along the axis of Vzz holds 1.33 electrons, and the two across it 1.15 each on average. These counts move charge from anions to cations, so they compare only between sites with like neighbours, and to about 0.03 electron. In our tests an imbalance of under 0.2 electron followed the gradient poorly.", "At O, a coarser mesh of k-points may change the gradient by up to a quarter, or by 0.04 × 10²¹ V/m² where it is small.", "The gradients are those of the magnetic state, whose order, uneven filling of the orbitals or slight distortion can give a site a gradient or an asymmetry that the structure's symmetry forbids. Where it makes a site's atoms differ, the largest is given. Vzz runs from −0.50 to +0.49 at O. An NQR line leaves out the hyperfine field of that order, which would split it.", "Where the asymmetry is near 1, Vzz's sign and axis say little.", "The remaining notes are on the crystal's structure and ground state.", "The magnetic order is undecided, since an order that lay near or below parallel spins in rougher runs has no final run on this structure.", "A distortion to a lower symmetry strains the crystal by up to 0.9% and shifts atoms by up to 0.05 Å, which is averaged out in the structure that is given."]}, "run_times": {"this_property": ["r²SCAN single point with electric field gradients (10 atoms, 2,160 k-points, spin-polarised, 800 eV cutoff): 64 min on 32 vCPUs (Intel Xeon).", "r²SCAN single point with electric field gradients (10 atoms, 972 k-points, spin-polarised, 800 eV cutoff): 34 min on 16 vCPUs (Intel Xeon).", "r²SCAN single point (10 atoms, 480 k-points, spin-polarised): 8.0 min on 16 vCPUs (Intel Xeon).", "Together these used 45 vCPU-hours."]}}